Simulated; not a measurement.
{"formula": "Pd3PtZn4", "space_group": "Pmmm", "property": "optical response and colour of a metal", "method": {"name": "r²SCAN", "program": "dft", "known_error": "In our tests on 21 metals, its reflectance near 633 nm missed the measured one by 4 percentage points in the median, but by 19 to 28 in copper, TiN and AuAl₂, and in an earlier test by 38 in VN."}, "notes": ["The spectrum is that of independent particles, without local fields or spin–orbit coupling. The free electrons' damping isn't calculated, but taken as 0.1 eV. The transitions between bands are smeared by 0.1 eV, and their lifetimes, which would smooth peaks and dips, are left out.", "A reflectance is a flat surface's at normal incidence, and the colour is that of its mirror reflection in daylight. They and ε are means over polarisations. The film is free-standing and has that mean ε, and the sunlight is AM1.5G. The sphere is far smaller than the wavelength, and a value for a range is a mean over photon energy.", "The lowest plasmon is taken as the first energy at which ε₁ rises through zero with an ε₂ under 2, or under 5 if that zero is sharp. The strongest peak of energy loss can lie far higher. Over 8 eV ε₁ often grazes zero, so the plasmon can be many eV wide, and another zero could have counted. Its energy hasn't been tested against measurement."], "structure": {"cell": {"a": 2.902, "b": 4.389, "c": 8.784}, "sites": [["Pd", "1a", 0, 0, 0], ["Pd", "2r", 0, 0.5, 0.2476], ["Pt", "1c", 0, 0, 0.5], ["Zn", "1f", 0.5, 0.5, 0], ["Zn", "1h", 0.5, 0.5, 0.5], ["Zn", "2s", 0.5, 0, 0.2496]], "relaxed_in": "r²SCAN", "starting_structure": "a calculated one from the Alexandria database"}, "values": {"unscreened_plasma_energy_of_free_electrons_eV": 6.82, "least_unscreened_plasma_energy_over_polarisations_eV": 5.99, "polarisation_of_plasmon_and_onset": "along b", "lowest_plasmon_eV": 18.15, "interband_onset_eV": null, "reflectance_percent": {"450 nm": 48, "550 nm": 54, "633 nm": 62, "650 nm": 64}, "permittivity_at_633_nm": {"ε1": -6.2, "ε2": 10}, "interband_ε2": {"0.5 eV": 71, "0.75 eV": 20, "1 eV": 12, "1.25 eV": 9.9, "1.5 eV": 9.1, "2 eV": 9.5, "3 eV": 8.8, "5 eV": 6.8}, "plasmonic_quality_−ε1/ε2_at_633_nm": 0.62, "colour_CIELAB": {"L*": 79, "a*": 3, "b*": 7, "C*": 8}, "sunlight_absorbed_by_an_opaque_piece_percent": 31, "daylight_through_a_10_nm_film_percent": 38, "width_of_hyperbolic_range_eV": 0.0, "absorption_of_a_small_sphere_in_water_um2_per_um3": {"400 to 700 nm": 26, "700 to 1350 nm": 4.5}, "mean_interband_ε2_from_800_to_2500_nm": 18}, "ground_state": {"method": "r²SCAN", "program": "dft", "energy_above_hull_meV_per_atom": 15, "magnetic_order": "none"}, "notes_on_the_results": {"notes": ["The free electrons' plasma energy is 6.82 eV (6.0 along a, 7.4 along b and 7.0 along c). The plasmon is given for light polarised along b, where the crystal conducts best. That polarisation's ε₁ first rises through zero at 3.86 eV, but with an ε₂ of 5.6 that is too damped to count as a plasmon. The lowest zero that is sharp, or has little loss, is the plasmon at 18.15 eV.", "Up to 8 eV, the mean ε₂ of the transitions between bands has a local peak of 6.8 at 5.0 eV. For light polarised along b, the ε₂ of the transitions between bands is already over 1 at 0.3 eV, the lowest energy that is looked at, so no onset is given. A clear window, in which it stays under 1 just above the plasmon, is looked for only where the plasmon lies under 5 eV.", "At 633 nm, by axis, ε is −1.2 + 15i along a, −8.8 + 7.5i along b and −8.8 + 7.7i along c. Depending on the polarisation, it reflects 51% along a, 68% along b and 68% along c, a contrast of 18 points by the unrounded values.", "The absorption of a small sphere of it in water has no strong, clear peak between 0.5 and 5 eV, but rises to 56 μm² per μm³ by 5 eV. The sphere's plasmon needs ε₁ near −3.5 and a small ε₂.", "From 4.93 eV to 5.51 eV, ε₁ is negative for one polarisation and positive for another, and that is the widest of several such stretches. But to count as hyperbolic it has to be larger in size than ε₂ in both, and no such range is 0.05 eV wide. Within that stretch it comes nearest at 5.36 eV, where ε is 0.91 + 7.8i along a, −0.38 + 5.8i along b and −0.34 + 5.8i along c."]}, "run_times": {"this_property": ["r²SCAN single point with independent-particle optics (8 atoms, 512 k-points, 118 bands, k·p interpolation between the k-points): 2.6 min on 4 vCPUs (AMD EPYC)."]}}